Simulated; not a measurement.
{"formula": "Ba4In2Te2Se5", "space_group": "P4/mbm", "property": "point defect", "of": {"defect": "N on Te's site"}, "method": {"name": "r²SCAN+rVV10 supercell at one k-point, searched from several starting structures in PBEsol, corrected for its size, and set against HSE06's band edges", "program": "VASP 6.6.1, with our DFT code for the band edges and the permittivity, and pydefect 0.10.1 for the correction", "known_error": "Twenty-four acceptors' levels were 0.26 eV from measured ones on average, and mostly too deep; formation energies were 0.5 eV off for Schottky and Frenkel pairs, nearly all in halides, and a like calculation of neutral oxygen vacancies was 0.8 eV off."}, "notes": ["Charges from +1 to −1 were calculated, in a supercell of 52 atoms whose images lie 12.2 Å apart. There, at one mean-value k-point, away from Γ, VASP relaxed eleven defect structures with PBEsol, and then, with r²SCAN+rVV10, the best at each charge that the defect held. A relaxation stops, often at its first step in the second functional, once it is predicted to gain under 4 meV more in the first or 8 meV in the second, and that gain is counted. One that runs out of steps may have up to 50 meV left. The size correction (after Kumagai and Oba) uses a static permittivity of 13.3 to 14.2 by axis.", "N₂ is taken as no richer than at 1000 K and 1 bar, and all else is at 0 K.", "The remaining notes are on the crystal's structure and ground state.", "The gap in r²SCAN+rVV10 is typically 20 to 30% too narrow, by our tests.", "With spin–orbit coupling a gap in r²SCAN+rVV10 is usually too narrow, so it needn't be nearer the real one than the gap without."], "caution": "The crystal's structure or ground state is in some doubt; see the notes after the results.", "values": {"host_band_gap_eV": 2.67, "stable_charges": [1, 0, -1], "transition_levels": [{"charges": "+1/0", "above_valence_band_eV": 0.25, "below_conduction_band_eV": 2.42}, {"charges": "0/-1", "above_valence_band_eV": 1.16, "below_conduction_band_eV": 1.5}], "formation_energy_with_fermi_level_at_valence_band_top_eV": {"+1": 3.37, "0": 3.61, "-1": 4.78}, "formation_energy_with_fermi_level_in_mid_gap_eV": 3.44, "growth_for_these_energies": {"favours_the_defect": "most", "chemical_potentials_from_elements_at_0_K_eV": {"N": -1.03, "Te": -0.96}, "in_equilibrium_with": ["elemental In", "N₂ gas at 1000 K and 1 bar", "solid BaSe from the Materials Project", "solid Ba₂In₂Se₅ from the Materials Project"]}, "unpaired_electrons": {"+1": 0, "0": 1, "-1": 0}, "capture_of_a_carrier": {"charge_before": 0, "captures": "electron", "zero_phonon_line_eV": 1.5, "relaxation_energy_eV": 0.56, "mean_phonon_energy_meV": 26, "huang_rhys_factor": 21.5, "classical_barrier_to_nonradiative_capture_eV": 0.4, "emission_peak_if_radiative_eV": 0.94, "emission_width_at_300_K_eV": 0.42}}, "structure": {"cell": {"a": 8.605, "c": 11.338}, "sites": [["Ba", "4e", 0, 0, 0.2867], ["Ba", "4g", 0.155, 0.655, 0], ["In", "4f", 0, 0.5, 0.345], ["Te", "4h", 0.1815, 0.6815, 0.5], ["Se", "2a", 0, 0, 0], ["Se", "8k", 0.3408, 0.8408, 0.1977]], "relaxed_in": "r²SCAN+rVV10", "starting_structure": "a calculated one from the Materials Project"}, "ground_state": {"method": "r²SCAN+rVV10", "program": "our DFT code", "energy_above_hull_meV_per_atom": 0, "magnetic_order": "none"}, "notes_on_the_results": {"notes": ["Aligned by the mean electrostatic potential, HSE06's valence-band top lies 0.30 eV below r²SCAN+rVV10's, and its conduction-band bottom 0.19 eV above r²SCAN+rVV10's, whose gap is 2.17 eV with the supercell's settings. These values leave out spin–orbit coupling, which narrows the ground state's gap by 0.14 eV. Unless it is said below, a deep level stays put while those edges move, so its depth changes by that edge's shift.", "At a charge of −1, it has 2 In at 2.10 Å, where Te had 2 In at 2.82 Å, and lies 0.5 Å off the site. At a charge of 0, with one unpaired electron and 87% of the atoms' spin on one N, it has 2 In at 2.18 Å, where Te had 2 In at 2.82 Å, and lies 1.0 Å off the site. At a charge of +1, it has 1 Te at 2.13 Å and 2 In at 2.30 Å, where Te had 2 In at 2.82 Å, and lies 2.0 Å off the site.", "At a charge of 0 the defect can capture an electron from the conduction-band bottom, which frees 1.50 eV. The atoms then move, by 6.0 amu^½ Å in mass-weighted distance, and give 0.56 eV to phonons, so the emission peaks at 0.94 eV. Of that relaxation, 0.15 eV is the correction for the cell's size, mostly for the ions' polarisation beyond it. The motion and its forces are only those within the cell. By the forces that set off that motion, the phonons' mean energy is 26 meV, and so the Huang–Rhys factor is 22. That makes the band 0.28 eV wide at half its height in the cold, and 0.42 eV at 300 K. The two states' parabolas cross 0.40 eV up, which is the classical barrier to capture without light. Any error in HSE06's gap passes into these energies. Stiff modes rule the phonons' mean energy, so the Huang–Rhys factor is a lower bound. The electron is taken from its band's edge, though by this method it first traps itself in this crystal, by perhaps 0.26 eV, which would lower the zero-phonon line by as much. In our tests in GaN, this method's emission peaks were 0.15 to 0.9 eV too low.", "The level (+1/0) lies inside r²SCAN's own valence band, and would leave the gap if it moved with that edge to HSE06's. At a charge of +1 it has moved so far that it is really an interstitial beside a vacancy. Only the nearest neighbours are listed, so longer bonds may be left out. HSE06 often makes so wide a gap too narrow, by a few tenths of an eV or, in the widest, by over 2 eV, so levels may lie further from one edge or both than is given, and one just inside the true gap may be missed. The edges' error also passes into the formation energies of charged states, and of those with a shallow or localised carrier.", "The remaining notes are on the crystal's structure and ground state.", "The ground state's band edges weren't searched for again with spin–orbit coupling, so its gap with that may be too wide."]}, "run_times": {"this_property": ["Our DFT code, r²SCAN single point, 2 runs (26 atoms): 15 s (18 k-points) and 37 s (54 k-points) on 4 vCPUs (Intel Xeon 6975P-C).", "Our DFT code, r²SCAN single point with band energies, 3 runs (26 atoms, 18 k-points): from 27 s (bands at 4 k-points) to 97 s (bands at 16 k-points) on 4 vCPUs, summing to 2.8 min.", "Our DFT code, r²SCAN single point with band energies (26 atoms, 18 k-points, bands at 25 k-points): 4 s on one H100 GPU.", "Our DFT code, HSE06 single point with band energies (26 atoms, 18 k-points, bands at 3 k-points): 3.9 min on 32 vCPUs (AMD EPYC).", "Our DFT code, r²SCAN single point with band energies (26 atoms, 32 k-points, bands at 4 k-points): 33 s on 4 vCPUs (Intel Xeon 6975P-C).", "Our DFT code, r²SCAN DFPT Γ-point phonons, permittivity and Born charges with their ground state (26 atoms, 36 k-points, further k-points of its own for the field's response): 2.1 min on 16 vCPUs (AMD EPYC).", "pydefect, finite-size charge corrections, 12 runs: 2 to 4 s each on 4 vCPUs (AMD EPYC), summing to 28 s.", "Its runs, timed or not, include those on the perfect crystal, and any on an element, but not those behind its hull of competing phases."]}}